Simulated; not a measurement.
{"formula": "RbClO3", "space_group": "R3m", "property": "refractive index and optical absorption", "method": {"name": "r²SCAN by independent particles, moved to HSE06's gap, without excitons, local fields, phonons or spin–orbit coupling", "program": "dft", "known_error": "In our tests on 54 crystals with direct gaps over 1.2 eV, it missed the refractive index measured below the gap by 3% on average, while Abbe numbers were about a quarter too high, and absorption near the edge was often only half the measured."}, "notes": ["Local fields, which are strong in a molecule or a molecular ion, would lower the index most along its bonds, and can halve the birefringence.", "The onsets share the error of HSE06's gap. In our tests on 19 crystals other than halides to which it gave over 6 eV, HSE06 missed the measured gap, mostly an edge of absorption, by 0.65 eV on average, and was usually too narrow.", "Coordinates of k are in the reciprocal axes of the conventional cell.", "The remaining notes are on the crystal's structure and ground state.", "The gap in r²SCAN is typically 20 to 30% too narrow, by our tests."], "caution": "The crystal's structure or ground state is in some doubt; see the notes after the results.", "values": {"refractive_index_at_long_wavelengths": 1.61, "electronic_permittivity": 2.6, "refractive_index_at_589_nm": 1.63, "refractive_index_at_589_nm_by_polarisation": {"across c": 1.68, "along c": 1.51}, "birefringence_at_long_wavelengths": 0.161, "birefringence_at_589_nm": 0.17, "abbe_number": 58, "onset_of_direct_absorption_at_1_per_μm_eV": 6.88, "onset_above_band_gap_eV": 0.0, "onset_of_direct_absorption_at_10_per_μm_eV": 7.12, "direct_absorption_at_589_nm_per_μm": 0, "efficiency_of_an_ideal_solar_cell_0.5_μm_thick_by_direct_absorption_percent": 0.0}, "measured": ["The measured refractive index is 1.484, for light polarised along c, on a powder (Swanson et al., NBS Circular 539, 1959).", "The measured refractive index is 1.572, for light polarised in the basal plane, on a powder (Swanson et al., NBS Circular 539, 1959).", "An index that is measured with visible or near-infrared light lies above its long-wavelength limit, and the more so the nearer the light is to the gap.", "Measured: refractive index 1.572 (at 589 nm, in the basal plane).", "Measured: refractive index 1.484 (at 589 nm, along c)."], "structure": {"cell": {"a": 6.077, "c": 8.113}, "sites": [["Rb", "3a", 0, 0, 0], ["Cl", "3a", 0, 0, 0.4665], ["O", "9b", 0.1314, 0.8686, 0.3961]], "relaxed_in": "r²SCAN", "starting_structure": "a measured one from the Crystallography Open Database"}, "ground_state": {"method": "r²SCAN", "program": "dft", "energy_above_hull_meV_per_atom": 97, "magnetic_order": "none"}, "notes_on_the_results": {"notes": ["Every transition is moved up by 1.22 eV, which makes the least direct gap 6.88 eV, as in HSE06. That is also its band gap.", "The transition across r²SCAN's least direct gap, at the zone-boundary point k = (0, 0, 1.5), is allowed: its Kane energy 2|p|²/m is 2.61 eV, as a mean over polarisations (3.9 across c and 0.00 along c). That is summed over the 2 transitions within about 0.03 eV of the lowest.", "Some polarisation reaches 1 per μm at 6.88 eV, and at 7.19 eV all of them do, a spread of 0.31 eV. By axis, it is first reached at 6.88 eV across c and 7.19 eV along c.", "Up to 14 eV, the mean ε₂, smoothed, has peaks of 2.5 at 7.9 eV and 3.7 at 10.5 eV.", "The remaining notes are on the crystal's structure and ground state.", "Learned potentials relaxed some other structures of this formula and put them higher, and DFT didn't calculate them, so one may still be lower."]}, "run_times": {"this_property": ["HSE06 single point with band energies (5 atoms, 54 k-points, bands at 2 k-points): 7 s on 16 vCPUs (AMD EPYC).", "r²SCAN single point with independent-particle optics, 2 runs (5 atoms, 200 k-points): 6 s (1 k-point for the optics, 13 empty bands) and 25 s (20 empty bands) on 4 vCPUs (AMD EPYC).", "Together these used 3.9 vCPU-minutes."]}}